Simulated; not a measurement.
{"formula": "CsAmS2", "space_group": "R-3m", "property": "band gap", "method": {"name": "HSE06, without phonons or spin–orbit coupling", "program": "our DFT code", "known_error": "We have no test on such magnets, and in our tests on four magnetic dioxides of actinides HSE06 missed the measured gap by 0.3 eV on average."}, "notes": ["The least direct gap is taken within one spin.", "With americium this gap may depend on the code: in our one test, of its diiodide, VASP's was 0.4 eV narrower than our DFT code's.", "HSE06 with spin–orbit coupling isn't set up here for magnets.", "Spin–orbit coupling, which is left out, splits a partly filled f shell, and may change this gap markedly.", "Coordinates of k are in the reciprocal axes of the conventional cell.", "The remaining notes are on the crystal's structure and ground state.", "Nearly all the compounds of Am from which the hull is built are copies of like elements' compounds, so a missing competing phase is likelier than usual.", "A partly filled 5f shell has several states in r²SCAN, and a calculation can end in one that is up to 0.1 eV per atom above the lowest, with another gap and another ranking of the magnetic orders. In our tests against measurement, r²SCAN bound trivalent americium too weakly, by about 0.8 eV for each Am atom, and tetravalent by 0.4. So it can make americium divalent where it really isn't.", "The ground state's moments on americium are the spins alone, without the orbital moments that spin–orbit coupling brings. In trivalent americium, the usual kind, the orbital moment cancels the spin, so americium may really have no moment.", "r²SCAN puts the filled 5f levels of americium too high and the empty ones too low, which can close a gap, and then makes its magnetic order unreliable.", "r²SCAN+rVV10 can give a metal moments that are too large, or that the real one lacks, and can choose the wrong order."], "caution": "The crystal's structure or ground state is in some doubt; see the notes after the results.", "values": {"band_gap_eV": 1.43, "gap_type": "indirect", "valence_top_at": "Γ", "conduction_bottom_at": "zone-boundary point k = (0.5, 0, 0.5)", "least_direct_gap_eV": 2.09, "least_direct_gap_at": "zone-boundary point k = (0, 0, 1.5)", "band_gap_with_spin_orbit_eV": null}, "structure": {"cell": {"a": 4.184, "c": 23.797}, "sites": [["Cs", "3a", 0, 0, 0], ["Am", "3b", 0, 0, 0.5], ["S", "6c", 0, 0, 0.2273]], "relaxed_in": "r²SCAN+rVV10", "starting_structure": "a guess, made by putting other elements into another crystal's structure, with its cell estimated from like compounds, by learned potentials and a fit to DFT's volumes"}, "ground_state": {"method": "r²SCAN+rVV10", "program": "our DFT code", "energy_above_hull_meV_per_atom": 0, "band_gap_eV": 0.0, "band_gap_with_spin_orbit_eV": 0.0, "magnetic_order": "ferromagnetic", "kind_of_order_is_decided_in_this_method": false}, "notes_on_the_results": {"notes": ["Both edges belong to the majority spin.", "The structure was relaxed as a metal's, since r²SCAN+rVV10 leaves it no gap.", "The remaining notes are on the crystal's structure and ground state.", "The magnetic order is undecided, since the lowest states are too close to rank with confidence."]}, "run_times": {"this_property": ["Our DFT code, HSE06 single point with band energies, 2 runs (4 atoms, 196 k-points, bands at 4 k-points, spin-polarised): 78 s to 3.1 min each on 16 vCPUs.", "Our DFT code, PBEsol+U single point, 2 runs (4 atoms, 25 k-points, spin-polarised): 5 to 6 s each on 4 vCPUs (Intel Xeon).", "Our DFT code, PBEsol+U search for the lowest filling of the orbitals (4 atoms, 25 k-points, spin-polarised, light settings): 11 s on 4 vCPUs (Intel Xeon).", "Together these used 72 vCPU-minutes."]}}